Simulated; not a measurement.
{"formula": "K2NiBr6", "space_group": "Fm-3m", "property": "Bader charges", "method": {"name": "r²SCAN+U+rVV10 (U = 2.4 eV on Ni), with Bader's analysis of the density", "program": "our DFT code", "known_error": "In our tests on over 100 crystals, our DFT code's and VASP's mean charges of an element differed by 0.01 e in the median, and by about 0.3 e at most, in perchlorates, where our DFT code's match a calculation with all the electrons."}, "notes": ["A Bader charge is not an oxidation state: in a salt it's usually smaller, and in an alloy it also counts how the atoms share the space.", "Our own script averages the atoms' charges, and gives any maximum of the density on a bond between two like atoms of a non-metal or metalloid to those atoms.", "Electrons between the atoms, as in an electride, count as an atom's unless the density has a maximum there.", "The remaining notes are on the crystal's structure and ground state.", "r²SCAN+U+rVV10 can choose the wrong magnetic order, or give one to a crystal that really has none."], "caution": "The crystal's structure or ground state is in some doubt; see the notes after the results.", "values": {"mean_charges_e": {"K": 0.87, "Ni": 0.92, "Br": -0.44}, "mean_basin_volumes_Å3": {"K": 21.2, "Ni": 9.9, "Br": 33.0}}, "structure": {"cell": {"a": 10.007}, "sites": [["K", "8c", 0.25, 0.25, 0.25], ["Ni", "4a", 0, 0, 0], ["Br", "24e", 0.2429, 0, 0]], "relaxed_in": "r²SCAN+U+rVV10 (U = 2.4 eV on Ni)", "starting_structure": "a calculated one from the Open Quantum Materials Database"}, "ground_state": {"method": "r²SCAN+U+rVV10", "program": "our DFT code", "energy_above_hull_meV_per_atom": 110, "magnetic_order": "ferrimagnetic"}, "notes_on_the_results": {"notes": ["The remaining notes are on the crystal's structure and ground state.", "The crystal's relaxation began in space group I4/m with 9 atoms in the primitive cell, and ended within 0.03 Å of the higher symmetry of space group Fm-3m.", "The crystal comes out as a metal with its U, which suits insulators: a U favours moments, and an order of charges or orbitals that would open a gap can be missed."]}, "run_times": {"this_property": ["Our DFT code, r²SCAN+U+rVV10 single point with Bader charges (9 atoms, 8×8×8 k-mesh, spin-polarised): 32 s on 16 vCPUs (Intel Xeon)."]}}